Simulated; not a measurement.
{"material": "β-Al₀.₂₅Ga₁.₇₅O₃/β-Al₁.₅Ga₀.₅O₃ on β-AlGaO₃(−201)", "family": "junctions of β-Ga₂O₃'s alloys", "design": {"substrate": "beta-AlGaO3", "face": "-201", "first": "beta-Al0.25Ga1.75O3", "second": "beta-Al1.5Ga0.5O3"}, "junction": "β-Al₀.₂₅Ga₁.₇₅O₃/β-Al₁.₅Ga₀.₅O₃ on β-AlGaO₃(−201)", "structure": "β-gallia", "substrate": "β-AlGaO₃", "face": "(−201)", "method": {"program": "dft", "version": "0.2.0 for most permittivities and relaxations of superlattices", "settings": "PAW at 520 eV. Each layer is relaxed in r²SCAN as a strained bulk crystal. Its band edges are those of a dielectric-dependent hybrid, which is PBE0 with its share of exact exchange set once to the inverse of the layer's electronic permittivity in r²SCAN. r²SCAN adds the shifts from a finer k-mesh and from spin–orbit coupling. The potentials at the atoms of an r²SCAN superlattice line up the two layers, whose middles are held while the interfaces relax, and the barriers are the mean of its two interfaces'."}, "check_against_measurements": {"summary": "The barrier for electrons was compared with 10 measured junctions of β-(Al,Ga)₂O₃ on β-Ga₂O₃ (Bhuiyan et al., 2020, 2021 and 2023; Wakabayashi et al., 2018), each a valence offset from photoemission plus measured gaps, with up to 52% Al, which was rounded to eighths. Its mean error was 0.07 eV in a value and 0.12 eV in a change between two junctions, but nine of the ten come from one laboratory and are uncertain by 0.15 to 0.2 eV, and four are on (100), which isn't offered here since its calculated value depends by up to 0.2 eV on where the alloy's cell is cut. The barrier for holes, on which the type of alignment rests, failed its check, and the face's effect, alloys with In or more Al, other substrates and the gaps are unchecked.", "properties": {"barrier for electrons": {"bar": "met", "least_change_taken_as_resolved": "0.2 eV"}}, "failed": {"barrier for holes": "an error in a change of 0.133 eV, against a bar of 0.06 and 0.125 for predicting no change"}}, "warnings": "An alloy is one small ordered cell, the interfaces are undoped, and the atoms don't vibrate. Whether a layer could be grown, or would relax its strain, separate or take another structure, is untested.", "definitions": "The barrier for electrons is the second layer's conduction edge less the first's, and that for holes is the first's valence edge less the second's. Of the four methods, the last is the result, and the only one that the check against measurements speaks of. The substrate only sets the lattice in the plane. Strain is positive under tension, against a lattice that in an alloy is interpolated linearly between calculated ones.", "barriers_from_the_first_layer_into_the_second_eV": {"r²SCAN": {"electrons": 0.992, "holes": 0.055}, "HSE06": {"electrons": 0.926, "holes": 0.089}, "dielectric-dependent hybrid": {"electrons": 1.089, "holes": 0.386}, "that hybrid with spin–orbit coupling": {"electrons": 1.089, "holes": 0.386}}, "calculated_alignment": "straddling (type I)", "layers": [{"material": "β-Al₀.₂₅Ga₁.₇₅O₃", "is_an_ordered_model_of_an_alloy": true, "strains_along_the_cell_vectors_in_the_plane_percent": [-1.4, -1.62], "principal_strains_in_the_plane_percent": [-1.62, -1.4], "strain_along_the_growth_percent": 1.12, "mean_bonds_A": {"Al–O": 1.929, "Ga–O": 1.981, "Ga–O in tetrahedra": 1.836}, "electronic_permittivity_r2scan": 3.64, "share_of_exact_exchange": 0.274, "orbitals_of_the_edges_r2scan": {"valence": {"O 2p": 0.986, "Ga 3d": 0.007}, "conduction": {"O 2s": 0.317, "O 2p": 0.027, "Al 3s": 0.038, "Ga 4s": 0.6, "Ga 4p": 0.017}}, "gap_eV": {"r²SCAN": 3.315, "HSE06": 4.473, "dielectric-dependent hybrid": 5.458, "that hybrid with spin–orbit coupling": 5.458}, "structure_before_relaxing_A": {"symbols": ["O", "O", "O", "O", "O", "O", "O", "O", "O", "O", "O", "O", "Al", "Ga", "Ga", "Ga", "Ga", "Ga", "Ga", "Ga"], "cell": [[14.462054, 0.0, 0.0], [0.0, 2.974, 0.0], [3.443781, 0.0, 4.714193]], "positions": [[3.249236, 0.0, 1.02298], [10.480263, 1.487, 1.02298], [12.833447, 0.0, 1.037122], [5.60242, 1.487, 1.037122], [8.085781, 0.0, 1.249261], [15.316808, 1.487, 1.249261], [9.820054, 0.0, 3.464932], [2.589027, 1.487, 3.464932], [5.072388, 0.0, 3.67707], [12.303415, 1.487, 3.67707], [14.656599, 0.0, 3.691213], [7.425572, 1.487, 3.691213], [4.937761, 0.0, 0.028285], [12.168788, 1.487, 0.028285], [12.968074, 0.0, 4.685908], [5.737047, 1.487, 4.685908], [14.486325, 0.0, 1.814964], [7.255298, 1.487, 1.814964], [3.41951, 0.0, 2.899229], [10.650537, 1.487, 2.899229]]}, "structure_after_relaxing_A": {"symbols": ["O", "O", "O", "O", "O", "O", "O", "O", "O", "O", "O", "O", "Al", "Ga", "Ga", "Ga", "Ga", "Ga", "Ga", "Ga"], "cell": [[14.462054, 0.0, 0.0], [0.0, 2.974, 0.0], [3.37711, 0.0, 4.723519]], "positions": [[3.28881, 0.0, 0.995449], [10.446986, 1.487, 1.035513], [12.820865, 0.0, 1.056658], [5.562682, 1.487, 0.986998], [8.043434, 0.0, 1.265865], [15.323739, 1.487, 1.241931], [9.722222, -0.0, 3.519414], [2.556039, 1.487, 3.468266], [5.066186, 0.0, 3.640437], [12.235132, 1.487, 3.67119], [14.607373, -0.0, 3.709754], [7.420367, 1.487, 3.721032], [4.945299, -0.0, 0.003105], [12.183218, 1.487, 0.016722], [12.862516, -0.0, 4.725378], [5.686552, 1.487, 4.706644], [14.456704, -0.0, 1.859119], [7.166829, 1.487, 1.86678], [3.417263, 0.0, 2.851262], [10.579429, 1.487, 2.893679]]}}, {"material": "β-Al₁.₅Ga₀.₅O₃", "is_an_ordered_model_of_an_alloy": true, "strains_along_the_cell_vectors_in_the_plane_percent": [0.96, 1.09], "principal_strains_in_the_plane_percent": [0.96, 1.09], "strain_along_the_growth_percent": -0.7, "mean_bonds_A": {"Al–O": 1.94, "Al–O in tetrahedra": 1.777, "Ga–O in tetrahedra": 1.843}, "electronic_permittivity_r2scan": 3.17, "share_of_exact_exchange": 0.316, "orbitals_of_the_edges_r2scan": {"valence": {"O 2p": 0.978, "Al 3p": 0.011}, "conduction": {"O 2s": 0.301, "O 2p": 0.082, "Al 3s": 0.267, "Al 3p": 0.015, "Ga 4s": 0.334}}, "gap_eV": {"r²SCAN": 4.362, "HSE06": 5.488, "dielectric-dependent hybrid": 6.933, "that hybrid with spin–orbit coupling": 6.933}, "structure_before_relaxing_A": {"symbols": ["O", "O", "O", "O", "O", "O", "O", "O", "O", "O", "O", "O", "Al", "Al", "Al", "Al", "Al", "Ga", "Al", "Ga"], "cell": [[14.462054, 0.0, 0.0], [0.0, 2.974, 0.0], [3.323559, 0.0, 4.547471]], "positions": [[3.223148, 0.0, 0.986801], [10.454175, 1.487, 0.986801], [12.806998, 0.0, 1.000444], [5.575971, 1.487, 1.000444], [8.053922, 0.0, 1.20508], [15.284949, 1.487, 1.20508], [9.731691, 0.0, 3.342391], [2.500664, 1.487, 3.342391], [4.978615, 0.0, 3.547027], [12.209642, 1.487, 3.547027], [14.562466, 0.0, 3.56067], [7.331439, 1.487, 3.56067], [4.93704, 0.0, 0.027285], [12.168067, 1.487, 0.027285], [12.848574, 0.0, 4.520186], [5.617547, 1.487, 4.520186], [14.44004, 0.0, 1.750776], [7.209013, 1.487, 1.750776], [3.345574, 0.0, 2.796695], [10.576601, 1.487, 2.796695]]}, "structure_after_relaxing_A": {"symbols": ["O", "O", "O", "O", "O", "O", "O", "O", "O", "O", "O", "O", "Al", "Al", "Al", "Al", "Al", "Ga", "Al", "Ga"], "cell": [[14.462054, 0.0, 0.0], [0.0, 2.974, 0.0], [3.376314, 0.0, 4.543312]], "positions": [[3.223745, -0.0, 1.021505], [10.521004, 1.487, 0.945272], [12.887412, 0.0, 0.930351], [5.553717, 1.487, 0.982114], [8.133457, 0.0, 1.15458], [15.278502, 1.487, 1.217307], [9.704912, -0.0, 3.388732], [2.559867, 1.487, 3.326004], [4.950956, -0.0, 3.612961], [12.284652, 1.487, 3.561198], [14.614623, 0.0, 3.521807], [7.317365, 1.487, 3.59804], [4.88246, -0.0, 0.032642], [12.204514, 1.487, -0.01838], [12.955909, 0.0, 4.51067], [5.633855, 1.487, 4.561692], [14.465487, 0.0, 1.725379], [7.223727, 1.487, 1.731551], [3.372882, -0.0, 2.817933], [10.614642, 1.487, 2.81176]]}}], "superlattice": {"thicknesses_A": {"β-Al₀.₂₅Ga₁.₇₅O₃": 14.2, "β-Al₁.₅Ga₀.₅O₃": 13.6}, "atoms_held": [1, 4, 7, 10, 13, 16, 19, 22, 25, 28, 31, 34, 37, 40, 43, 46, 49, 52, 55, 58, 61, 64, 67, 70, 73, 76, 79, 82, 85, 88, 91, 94, 97, 100, 103, 106, 109, 112, 115, 118], "structure_before_relaxing_A": {"symbols": ["O", "O", "O", "O", "O", "O", "O", "O", "O", "O", "O", "O", "O", "O", "O", "O", "O", "O", "O", "O", "O", "O", "O", "O", "O", "O", "O", "O", "O", "O", "O", "O", "O", "O", "O", "O", "Al", "Al", "Al", "Ga", "Ga", "Ga", "Ga", "Ga", "Ga", "Ga", "Ga", "Ga", "Ga", "Ga", "Ga", "Ga", "Ga", "Ga", "Ga", "Ga", "Ga", "Ga", "Ga", "Ga", "O", "O", "O", "O", "O", "O", "O", "O", "O", "O", "O", "O", "O", "O", "O", "O", "O", "O", "O", "O", "O", "O", "O", "O", "O", "O", "O", "O", "O", "O", "O", "O", "O", "O", "O", "O", "Al", "Al", "Al", "Al", "Al", "Al", "Al", "Al", "Al", "Al", "Al", "Al", "Al", "Al", "Al", "Ga", "Ga", "Ga", "Al", "Al", "Al", "Ga", "Ga", "Ga"], "cell": [[14.462054, 0.0, 0.0], [0.0, 2.974, 0.0], [5.798218, 0.0, 27.800493]], "positions": [[3.28881, 0.0, 0.995449], [6.66592, 0.0, 5.718968], [10.04303, 0.0, 10.442487], [10.446986, 1.487, 1.035513], [13.824096, 1.487, 5.759032], [2.739152, 1.487, 10.482551], [12.820865, 0.0, 1.056658], [1.735921, 0.0, 5.780177], [5.113031, 0.0, 10.503696], [5.562682, 1.487, 0.986998], [8.939792, 1.487, 5.710517], [12.316902, 1.487, 10.434036], [8.043434, 0.0, 1.265865], [11.420544, 0.0, 5.989384], [14.797654, 0.0, 10.712903], [0.861685, 1.487, 1.241931], [4.238795, 1.487, 5.96545], [7.615905, 1.487, 10.688969], [9.722222, 0.0, 3.519414], [13.099332, 0.0, 8.242933], [16.476442, 0.0, 12.966452], [2.556039, 1.487, 3.468266], [5.933149, 1.487, 8.191785], [9.310259, 1.487, 12.915304], [5.066186, 0.0, 3.640437], [8.443296, 0.0, 8.363956], [11.820406, 0.0, 13.087475], [12.235132, 1.487, 3.67119], [15.612242, 1.487, 8.394709], [4.527298, 1.487, 13.118228], [14.607373, 0.0, 3.709754], [3.522429, 0.0, 8.433273], [6.899539, 0.0, 13.156792], [7.420367, 1.487, 3.721032], [10.797477, 1.487, 8.444551], [14.174587, 1.487, 13.16807], [4.945299, 0.0, 0.003105], [8.322409, 0.0, 4.726624], [11.699519, 0.0, 9.450143], [12.183218, 1.487, 0.016722], [1.098274, 1.487, 4.740241], [4.475384, 1.487, 9.46376], [12.862516, 0.0, 4.725378], [16.239626, 0.0, 9.448897], [5.154682, 0.0, 14.172416], [5.686552, 1.487, 4.706644], [9.063662, 1.487, 9.430163], [12.440772, 1.487, 14.153682], [14.456704, 0.0, 1.859119], [3.37176, 0.0, 6.582638], [6.74887, 0.0, 11.306157], [7.166829, 1.487, 1.86678], [10.543939, 1.487, 6.590299], [13.921049, 1.487, 11.313818], [3.417263, 0.0, 2.851262], [6.794373, 0.0, 7.574781], [10.171483, 0.0, 12.2983], [10.579429, 1.487, 2.893679], [13.956539, 1.487, 7.617198], [2.871595, 1.487, 12.340717], [13.355075, 0.0, 15.192062], [16.731389, 0.0, 19.735374], [5.645649, 0.0, 24.278686], [6.19028, 1.487, 15.115829], [9.566594, 1.487, 19.659141], [12.942908, 1.487, 24.202453], [8.556688, 0.0, 15.100908], [11.933002, 0.0, 19.64422], [15.309316, 0.0, 24.187532], [15.685047, 1.487, 15.152671], [4.599307, 1.487, 19.695983], [7.975621, 1.487, 24.239295], [3.802733, 0.0, 15.325137], [7.179047, 0.0, 19.868449], [10.555361, 0.0, 24.411761], [10.947778, 1.487, 15.387864], [14.324092, 1.487, 19.931176], [17.700406, 1.487, 24.474488], [5.374188, 0.0, 17.559289], [8.750502, 0.0, 22.102601], [12.126816, 0.0, 26.645913], [12.691197, 1.487, 17.496561], [16.067511, 1.487, 22.039873], [19.443825, 1.487, 26.583185], [15.082286, 0.0, 17.783518], [18.4586, 0.0, 22.32683], [7.37286, 0.0, 26.870142], [7.953928, 1.487, 17.731755], [11.330242, 1.487, 22.275067], [14.706556, 1.487, 26.818379], [10.283899, 0.0, 17.692364], [13.660213, 0.0, 22.235676], [17.036527, 0.0, 26.778988], [17.448695, 1.487, 17.768597], [6.362955, 1.487, 22.311909], [9.739269, 1.487, 26.855221], [15.01379, 0.0, 14.203199], [3.92805, 0.0, 18.746511], [7.304364, 0.0, 23.289823], [7.87379, 1.487, 14.152177], [11.250104, 1.487, 18.695489], [14.626418, 1.487, 23.238801], [8.625185, 0.0, 18.681227], [12.001499, 0.0, 23.224539], [15.377813, 0.0, 27.767851], [15.765185, 1.487, 18.732249], [19.141499, 1.487, 23.275561], [2.257541, 1.487, 0.01838], [10.134763, 0.0, 15.895936], [13.511077, 0.0, 20.439248], [16.887391, 0.0, 24.98256], [17.355057, 1.487, 15.902108], [6.269317, 1.487, 20.44542], [9.645631, 1.487, 24.988732], [13.504212, 0.0, 16.98849], [16.880526, 0.0, 21.531802], [5.794786, 0.0, 26.075114], [6.283918, 1.487, 16.982317], [9.660232, 1.487, 21.525629], [13.036546, 1.487, 26.068941]]}, "structure_after_relaxing_A": {"symbols": ["O", "O", "O", "O", "O", "O", "O", "O", "O", "O", "O", "O", "O", "O", "O", "O", "O", "O", "O", "O", "O", "O", "O", "O", "O", "O", "O", "O", "O", "O", "O", "O", "O", "O", "O", "O", "Al", "Al", "Al", "Ga", "Ga", "Ga", "Ga", "Ga", "Ga", "Ga", "Ga", "Ga", "Ga", "Ga", "Ga", "Ga", "Ga", "Ga", "Ga", "Ga", "Ga", "Ga", "Ga", "Ga", "O", "O", "O", "O", "O", "O", "O", "O", "O", "O", "O", "O", "O", "O", "O", "O", "O", "O", "O", "O", "O", "O", "O", "O", "O", "O", "O", "O", "O", "O", "O", "O", "O", "O", "O", "O", "Al", "Al", "Al", "Al", "Al", "Al", "Al", "Al", "Al", "Al", "Al", "Al", "Al", "Al", "Al", "Ga", "Ga", "Ga", "Al", "Al", "Al", "Ga", "Ga", "Ga"], "cell": [[14.462054, 0.0, 0.0], [0.0, 2.974, 0.0], [5.798218, 0.0, 27.800493]], "positions": [[3.241621, -0.0, 0.996905], [6.66592, 0.0, 5.718968], [10.040093, -0.0, 10.446055], [10.424687, 1.487, 1.023006], [13.824096, 1.487, 5.759032], [2.737951, 1.487, 10.478072], [12.831732, 0.0, 1.049794], [1.735921, 0.0, 5.780177], [5.114016, 0.0, 10.5022], [5.560457, 1.487, 1.023662], [8.939792, 1.487, 5.710517], [12.311679, 1.487, 10.431832], [8.09342, 0.0, 1.236752], [11.420544, 0.0, 5.989384], [14.796313, -0.0, 10.714916], [0.908048, 1.487, 1.248596], [4.238795, 1.487, 5.96545], [7.611301, 1.487, 10.67129], [9.723137, 0.0, 3.515403], [13.099332, 0.0, 8.242933], [16.474479, 0.0, 12.955952], [2.559009, 1.487, 3.480986], [5.933149, 1.487, 8.191785], [9.261877, 1.487, 12.906662], [5.058974, -0.0, 3.64272], [8.443296, 0.0, 8.363956], [11.783685, -0.0, 13.107398], [12.232258, 1.487, 3.668745], [15.612242, 1.487, 8.394709], [4.55788, 1.487, 13.073411], [14.606681, 0.0, 3.703493], [3.522429, 0.0, 8.433273], [6.962438, 0.0, 13.143589], [7.423978, 1.487, 3.710092], [10.797477, 1.487, 8.444551], [14.144844, 1.487, 13.162694], [4.911213, -0.0, 0.056987], [8.322409, 0.0, 4.726624], [11.69576, -0.0, 9.447835], [12.177669, 1.487, 0.01374], [1.098274, 1.487, 4.740241], [4.476964, 1.487, 9.460437], [12.863233, 0.0, 4.720808], [16.239626, 0.0, 9.448897], [5.216821, 0.0, 14.109115], [5.683735, 1.487, 4.699237], [9.063662, 1.487, 9.430163], [12.411161, 1.487, 14.169703], [14.483502, 0.0, 1.846658], [3.37176, 0.0, 6.582638], [6.754684, 0.0, 11.296146], [7.206623, 1.487, 1.847866], [10.543939, 1.487, 6.590299], [13.914266, 1.487, 11.303994], [3.409006, -0.0, 2.853751], [6.794373, 0.0, 7.574781], [10.137289, -0.0, 12.303965], [10.579782, 1.487, 2.886944], [13.956539, 1.487, 7.617198], [2.878329, 1.487, 12.33232], [13.405772, 0.0, 15.191339], [16.731389, 0.0, 19.735374], [5.649713, 0.0, 24.277673], [6.21552, 1.487, 15.128552], [9.566594, 1.487, 19.659141], [12.943423, 1.487, 24.206767], [8.54915, -0.0, 15.100149], [11.933002, 0.0, 19.64422], [15.308064, -0.0, 24.188979], [15.685501, 1.487, 15.115638], [4.599307, 1.487, 19.695983], [7.980531, 1.487, 24.241104], [3.749927, -0.0, 15.351572], [7.179047, 0.0, 19.868449], [10.556529, 0.0, 24.408921], [10.90386, 1.487, 15.382904], [14.324092, 1.487, 19.931176], [17.703444, 1.487, 24.49255], [5.371782, -0.0, 17.56129], [8.750502, 0.0, 22.102601], [12.122572, -0.0, 26.653453], [12.689936, 1.487, 17.485544], [16.067511, 1.487, 22.039873], [19.495513, 1.487, 26.592893], [15.087712, 0.0, 17.784461], [18.4586, 0.0, 22.32683], [7.409483, 0.0, 26.859007], [7.956475, 1.487, 17.733153], [11.330242, 1.487, 22.275067], [14.666411, 1.487, 26.868934], [10.283951, -0.0, 17.69606], [13.660213, 0.0, 22.235676], [16.96804, -0.0, 26.792571], [17.443559, 1.487, 17.779001], [6.362955, 1.487, 22.311909], [9.767489, 1.487, 26.859271], [15.046683, 0.0, 14.147454], [3.92805, 0.0, 18.746511], [7.308267, 0.0, 23.291194], [7.879366, 1.487, 14.151485], [11.250104, 1.487, 18.695489], [14.62459, 1.487, 23.242261], [8.624602, -0.0, 18.68518], [12.001499, 0.0, 23.224539], [15.313727, -0.0, 27.832669], [15.768307, 1.487, 18.739963], [19.141499, 1.487, 23.275561], [2.291431, 1.487, 0.006743], [10.108227, -0.0, 15.904823], [13.511077, 0.0, 20.439248], [16.879699, -0.0, 24.993986], [17.315783, 1.487, 15.91885], [6.269317, 1.487, 20.44542], [9.652655, 1.487, 24.997101], [13.513057, 0.0, 16.98625], [16.880526, 0.0, 21.531802], [5.832766, 0.0, 26.072228], [6.283188, 1.487, 16.987667], [9.660232, 1.487, 21.525629], [13.024735, 1.487, 26.077955]]}}, "run_times": ["r²SCAN relaxation of a strained layer in the DFT code, 2 runs (20 atoms): 49 to 57 s each on 16 vCPUs (Intel Xeon).", "r²SCAN bands and permittivity of a strained layer in the DFT code, 2 runs (20 atoms): 24 to 52 s each on 16 vCPUs (AMD EPYC).", "r²SCAN, HSE06, dielectric-dependent hybrid and spin–orbit levels of a strained layer in the DFT code, 2 runs (20 atoms): 30 to 69 s each on 16 vCPUs (AMD EPYC).", "r²SCAN relaxation of the superlattice (120 atoms): 58 s on 16 vCPUs (Intel Xeon)."]}